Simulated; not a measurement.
{"formula": "PdS2", "space_group": "P2_1/c", "property": "orbital make-up of the electronic states", "method": {"name": "r²SCAN+rVV10, with Löwdin's projections of the states", "program": "our DFT code", "known_error": "In our tests on 61 crystals, our DFT code and VASP agreed within 0.05 eV on a centre and 1 point on a share nine times in ten, but another choice of orbitals often changes a share by 10 to 60% of itself, and typically moves a centre by 0.1 eV, or by 0.3 for an early metal's d and 0.7 for a metal's p."}, "notes": ["Our DFT code projects the states on free atoms' orbitals, made orthogonal by Löwdin's method, and our own script averages over energy, so counts and shares are approximate.", "A shell's centre is the mean energy of the middle 80% of its filled states, over all its element's atoms, and its marks are the means around their 10% and 90% points. Its count includes its share of the bonds, so a formally empty shell has one too.", "Energies are from the valence-band top, and states are counted down to −12 eV, or −17 for S 3p. A shell may have gaps between its marks, so its centre is a mean and needn't be a level. Weight in a distant band can pull a mark far out, and the centre too.", "The shares of the highest filled and the lowest empty state are means over any states that are degenerate with them. Those within 0.3 eV can differ, since a flatter band nearby can outweigh that state.", "The rest of the states lies in shells that aren't named, such as most elements' outer s, or in no orbital, as between the atoms. Most metals' empty p shells aren't projected on, so their neighbours' counts and shares take in part of that weight."], "caution": "The crystal's structure or ground state is in some doubt; see the notes after the results.", "structure": {"cell": {"a": 3.982, "b": 5.441, "c": 5.551, "beta": 107.62}, "sites": [["Pd", "2a", 0, 0, 0], ["S", "4e", 0.1682, 0.1035, 0.6464]], "relaxed_in": "r²SCAN+rVV10", "starting_structure": "a calculated one from the Alexandria database"}, "values": {"filled_shells": {"Pd 4d": {"electrons_per_atom": 8.9, "centre_eV": -3.07, "lower_mark_eV": -5.8, "upper_mark_eV": -1.5}, "S 3p": {"electrons_per_atom": 4.3, "centre_eV": -4.39, "lower_mark_eV": -7.8, "upper_mark_eV": -1.2}}, "shares_within_0.3_eV_of_the_valence_band_top_percent": {"S 3p": 63, "Pd 4d": 32, "the rest": 6}, "shares_within_0.3_eV_of_the_conduction_band_bottom_percent": {"S 3p": 48, "Pd 4d": 41, "the rest": 11}, "shares_of_the_highest_filled_state_percent": {"S 3p": 59, "Pd 4d": 35, "the rest": 6}, "shares_of_the_lowest_empty_state_percent": {"Pd 4d": 44, "S 3p": 43, "the rest": 13}}, "ground_state": {"method": "r²SCAN+rVV10", "program": "our DFT code", "energy_above_hull_meV_per_atom": 0, "magnetic_order": "none"}, "notes_on_the_results": {"notes": ["The remaining notes are on the crystal's structure and ground state.", "At its size, the gap in r²SCAN+rVV10 is typically 20 to 40% too narrow, by our tests, and can be under half the real one."]}, "run_times": {"this_property": ["Our DFT code, r²SCAN+rVV10 single point with density of states (6 atoms, 288 k-points, 1,650-point k-mesh for the density of states): 14 s on 16 vCPUs (AMD EPYC)."]}}